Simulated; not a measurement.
{"formula": "KAg2HfCl8", "space_group": "P-1", "property": "plasma frequency and Fermi velocity", "method": {"name": "r²SCAN+rVV10", "program": "The DFT code and BoltzTraP2 26.3.1", "known_error": "In our tests on 28 metals, its plasma frequencies missed the measured ones by 13% in the median and were mostly too high, most of all in the magnets Fe and FeSn, at 1.7 and 2.6 times the measured."}, "notes": ["BoltzTraP2 interpolated the bands from 964 irreducible k-points. The sums over the Fermi surface are at 300 K, without spin–orbit coupling. The plasma frequency is Drude's, unscreened. All electrons are taken to have one mean free path λ, which isn't calculated. Correlations that make electrons heavier are left out."], "caution": "Some of these results are doubtful; see the notes after them.", "structure": {"cell": {"a": 6.182, "b": 6.362, "c": 8.395, "alpha": 94.4, "beta": 111.04, "gamma": 88.26}, "sites": [["K", "1a", 0, 0, 0], ["Ag", "2i", 0.4348, 0.4571, 0.7731], ["Hf", "1b", 0, 0, 0.5], ["Cl", "2i", 0.1976, 0.3229, 0.4777], ["Cl", "2i", 0.2127, 0.8082, 0.3429], ["Cl", "2i", 0.2162, 0.4736, 0.9788], ["Cl", "2i", 0.3174, 0.927, 0.7689]], "relaxed_in": "r²SCAN+rVV10", "starting_structure": "a calculated one from the Alexandria database"}, "values": {"plasma_frequency_eV": 1.38, "rms_fermi_velocity_1e5_m_per_s": 3.72, "resistivity_times_mean_free_path_1e-16_ohm_m2": 96.0, "lowest_plasma_frequency_eV": 0.06, "highest_plasma_frequency_eV": 2.39, "resistivity_times_mean_free_path_along_best_axis_1e-16_ohm_m2": 32.1, "resistivity_times_mean_free_path_along_worst_axis_1e-16_ohm_m2": null}, "ground_state": {"method": "r²SCAN+rVV10", "program": "dft", "energy_above_hull_meV_per_atom": 74, "magnetic_order": "none"}, "notes_on_the_results": {"notes": ["The plasma frequency is 2.39 eV along a, 0.14 at 16° from [011] and 0.06 at 21° from [1−11], with a root mean square of 1.38. On their own k-mesh, these sums have 0.13 states per eV and atom at the Fermi level.", "The resistivity times λ is 32.1 × 10⁻¹⁶ Ω m² along a, 9600 at 16° from [011] and 48000 at 20° from [1−11], with a harmonic mean of 96.0. A product of over 999 isn't given as a value, since it is only rough, and the k-mesh's noise can make it far too low.", "A plasma frequency under 0.2 eV may be mostly the k-mesh's noise.", "Its free electrons move almost only along one direction. Such a metal often opens a gap by a Peierls distortion, which needs a larger cell or less symmetry than the relaxation allows.", "The remaining notes are on the crystal's structure and ground state.", "The crystal's relaxation moved far from the starting structure.", "The ground state's Fermi level lies about 0.4 eV below a gap of about 2.9 eV, with 1 hole between them for every 12 atoms.", "By the formula's charges, there are holes on its Ag or its anions, which r²SCAN+rVV10 may spread too far. So the real crystal may have moments or a gap, as most other salts with such holes do in our calculations."]}, "run_times": {"this_property": ["r²SCAN+rVV10 single point with band energies, 5 runs (12 atoms, 160 k-points): from 13 s (bands at 379 k-points) to 59 s (bands at 964 k-points) on 16 vCPUs, summing to 2.2 min.", "BoltzTraP2, band interpolation and Boltzmann transport, 3 runs (12 atoms, 2 bands): from 2 s (122 irreducible k-points) to 5 s (964 irreducible k-points) on 4 vCPUs (AMD EPYC), summing to 9 s.", "Together these used 35 vCPU-minutes."]}}